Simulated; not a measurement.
{"formula": "ScHfFeNi", "space_group": "P4mm", "property": "Bader charges", "method": {"name": "r²SCAN, with Bader's analysis of the density", "program": "our DFT code", "known_error": "In our tests on over 100 crystals, our DFT code's and VASP's mean charges of an element differed by 0.01 e in the median, and by about 0.3 e at most, in perchlorates, where our DFT code's match a calculation with all the electrons."}, "notes": ["A Bader charge is not an oxidation state: in a salt it's usually smaller, and in an alloy it also counts how the atoms share the space.", "Our own script averages the atoms' charges, and gives any maximum of the density on a bond between two like atoms of a non-metal or metalloid to those atoms.", "Electrons between the atoms, as in an electride, count as an atom's unless the density has a maximum there.", "The values leave out spin–orbit coupling.", "The remaining notes are on the crystal's structure and ground state.", "r²SCAN puts the magnetic metals Cr, Fe and Co too low in energy beside many of their compounds, so one that has been made can seem unstable, most of all where that element is among its competing phases.", "A non-collinear magnetic order, of which none was calculated, may be lower.", "r²SCAN can give a metal moments that are too large, or that the real one lacks, and can choose the wrong order."], "caution": "The crystal's structure or ground state is in some doubt; see the notes after the results.", "values": {"mean_charges_e": {"Sc": 1.45, "Hf": 1.31, "Fe": -1.36, "Ni": -1.4}, "mean_basin_volumes_Å3": {"Sc": 10.9, "Hf": 14.0, "Fe": 18.6, "Ni": 19.1}}, "structure": {"cell": {"a": 3.154, "c": 6.284}, "sites": [["Sc", "1a", 0, 0, 0], ["Hf", "1a", 0, 0, 0.4903], ["Fe", "1b", 0.5, 0.5, 0.2584], ["Ni", "1b", 0.5, 0.5, 0.7383]], "relaxed_in": "r²SCAN", "starting_structure": "a calculated one from the Alexandria database"}, "ground_state": {"method": "r²SCAN", "program": "our DFT code", "energy_above_hull_meV_per_atom": 96, "magnetic_order": "antiferromagnetic"}, "notes_on_the_results": {"notes": ["The remaining notes are on the crystal's structure and ground state.", "In its magnetic order, a distortion strains the crystal by up to 0.6%, which is averaged out in the structure that is given."]}, "run_times": {"this_property": ["Our DFT code, r²SCAN single point with Bader charges (16 atoms, 864 k-points, spin-polarised): 4.8 min on 16 vCPUs (AMD EPYC)."]}}